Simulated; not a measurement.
{"formula": "Mo3Co3C", "space_group": "Fd-3m", "property": "electric field gradients and quadrupole couplings", "method": {"name": "r²SCAN", "program": "dft", "known_error": "In our tests on 74 crystals, none a known magnet or with a U, 83 quadrupole couplings lay typically 10% from the measured ones, but small ones can be far off, and in four salts with nearly degenerate d orbitals Fe's Mössbauer splittings were mostly 1.6 to 3 times too large."}, "notes": ["The gradients are for atoms at rest. Vzz is the tensor's principal value of largest size. A coupling is the size of eQVzz/h, for the isotope's tabulated quadrupole moment Q (Stone, IAEA, INDC(NDS)-0833, 2021). A site's number counts its element's sites in the structure's order.", "The gradients are those of the magnetic state, whose order, uneven filling of the orbitals or slight distortion can give a site a gradient or an asymmetry that the structure's symmetry forbids. Where it makes a site's atoms differ, the largest is given. An NQR line leaves out the hyperfine field of that order, which would split it.", "The remaining notes are on the crystal's structure and ground state.", "r²SCAN puts the magnetic metals Cr, Fe and Co too low in energy beside many of their compounds, so one that has been made can seem unstable, most of all where that element is among its competing phases.", "r²SCAN can give a metal moments that are too large, or that the real one lacks, and can choose the wrong order."], "caution": "Some of these results are doubtful; see the notes after them.", "structure": {"origin_choice": 2, "cell": {"a": 11.054}, "sites": [["Mo", "48f", 0.4282, 0.125, 0.125], ["Co", "16c", 0, 0, 0], ["Co", "32e", 0.2047, 0.2047, 0.2047], ["C", "16d", 0.5, 0.5, 0.5]], "relaxed_in": "r²SCAN", "starting_structure": "a calculated one from the Materials Project"}, "values": {"sites": {"Mo": {"Vzz_1e21_V_per_m2": -7.96, "asymmetry": 0.76, "isotope": "95Mo", "quadrupole_coupling_size_MHz": 4.23, "highest_NQR_line_MHz": 1.17}, "Co1": {"Vzz_1e21_V_per_m2": -3.71, "asymmetry": 0.0, "Vzz_axis": "along ⟨111⟩", "isotope": "59Co", "quadrupole_coupling_size_MHz": 37.7, "highest_NQR_line_MHz": 8.07}, "Co2": {"Vzz_1e21_V_per_m2": 0.19, "asymmetry": 0.0, "Vzz_axis": "along ⟨111⟩", "isotope": "59Co", "quadrupole_coupling_size_MHz": 1.9, "highest_NQR_line_MHz": 0.407}, "C": {"Vzz_1e21_V_per_m2": 0.05, "asymmetry": 0.0}}}, "ground_state": {"method": "r²SCAN", "program": "dft", "energy_above_hull_meV_per_atom": 60, "magnetic_order": "ferromagnetic"}, "notes_on_the_results": {"notes": ["By Löwdin's projections, Co1's d orbitals hold 7.66 electrons, and dxy + dx²−y² − (dxz + dyz)/2 − dz² is −0.10, with z along the axis of Vzz; Co2's d orbitals hold 7.69 electrons, and dxy + dx²−y² − (dxz + dyz)/2 − dz² is −0.02, with z along the axis of Vzz. These counts move charge from anions to cations, so they compare only between sites with like neighbours, and to about 0.03 electron. A positive imbalance makes Vzz more positive, but uneven p orbitals, which aren't counted, often outweigh it.", "At Mo and C, a coarser mesh of k-points may change the gradient by up to a quarter, or by 0.04 × 10²¹ V/m² where it is small."]}, "run_times": {"this_property": ["r²SCAN single point with electric field gradients, 2 runs (28 atoms, spin-polarised): 40 s (6×6×6 k-mesh) and 48 s (7×7×7 k-mesh) on 16 vCPUs (AMD EPYC).", "r²SCAN single point (28 atoms, 7×7×7 k-mesh, spin-polarised): 58 s on 16 vCPUs (AMD EPYC).", "Together these used 39 vCPU-minutes."]}}